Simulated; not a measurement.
{"formula": "Cs2CrO4", "space_group": "Pnma", "property": "surface energy and band edges", "of": {"face": "(1 0 1)", "termination": "2 O, with Cs at 0.20 Å beneath it as cut"}, "method": {"name": "r²SCAN on a slab, with HSE06 for the band edges that are marked so", "program": "dft", "known_error": "In our tests on ten faces, ionisation energies were on average 0.4 eV off in HSE06 and 0.8 in r²SCAN, and up to 1.1 and 1.7 too low (MgO), and seven faces' affinities 0.3 and 0.4 eV off on average, and up to 0.9 and 1.2; the surface energy is untested."}, "notes": ["The band edges are the crystal's own, and leave out the face's states in the gap.", "The cut breaks 27.1 Cs–O (3.10 to 3.77 Å) bonds per nm², for the two new faces together.", "The slab is bare and stoichiometric. A learned potential (PET-OMat) chose its cut and starting positions, from which r²SCAN relaxed it, with its middle held. A reconstruction may have been missed.", "The remaining notes are on the crystal's structure and ground state.", "In a chromate or an alkali metal's vanadate, the gap in r²SCAN can be too wide, as four were by 15 to 23% in our tests."], "structure": {"cell": {"a": 8.452, "b": 6.295, "c": 11.216}, "sites": [["Cs", "4c", 0.0153, 0.25, 0.1949], ["Cs", "4c", 0.3315, 0.25, 0.9101], ["Cr", "4c", 0.2647, 0.25, 0.5799], ["O", "4c", 0.208, 0.25, 0.4393], ["O", "4c", 0.4583, 0.25, 0.5876], ["O", "8d", 0.1948, 0.0361, 0.6455]], "relaxed_in": "r²SCAN", "starting_structure": "a measured one from the Crystallography Open Database", "slab": {"atoms": 84, "thickness_A": 20.3, "surface_cell": {"a": 6.29, "b": 14.04, "gamma": 90.0}}}, "values": {"surface_energy_J_per_m2": 0.26, "ionisation_energy_eV": 6.1, "electron_affinity_eV": 2.61, "ionisation_energy_hse06_eV": 6.84, "electron_affinity_hse06_eV": 2.18, "gap_at_face_eV": 2.74, "filled_surface_states_above_valence_top_eV": 0.62, "empty_surface_states_below_conduction_bottom_eV": 0.13, "tensile_surface_stress_averaged_over_directions_N_per_m": 0.1, "outer_atoms_move_out_from_slab_middle_A": {"O": -0.16}}, "ground_state": {"method": "r²SCAN", "program": "dft", "energy_above_hull_meV_per_atom": 0, "magnetic_order": "none"}, "notes_on_the_results": {"notes": ["Another cut of this face gives 0.31 J/m²."]}, "run_times": {"this_property": ["The learned potential PET-OMat, first guess at the structure, which DFT may not use (28 atoms): 10 s on 4 vCPUs (Intel Xeon).", "The learned potential PET-OMat, screening and relaxations of candidate slabs, 3 runs (at most 128 atoms): from 4.1 min (1 face) to 13 min (13 faces) on 16 vCPUs (AMD EPYC), summing to 23 min.", "r²SCAN relaxation in a fixed cell (28 atoms, 6 k-points, cell with vacuum, 6 steps): 12 s on 16 vCPUs (AMD EPYC).", "r²SCAN single point, 2 runs (28 atoms): 20 s (36 k-points) and 55 s (12 k-points, cell with vacuum) on 4 vCPUs (Intel Xeon 6975P-C).", "r²SCAN relaxation in a fixed cell, 9 runs (6 k-points, cell with vacuum): from 24 s (56 atoms, 5 steps) to 2.3 min (84 atoms, 6 steps) on 16 vCPUs, summing to 8.5 min.", "r²SCAN single point, 10 runs (cell with vacuum): from 19 s (56 atoms, 12 k-points) to 80 s (84 atoms, 8 k-points) on 16 vCPUs, summing to 6.3 min.", "r²SCAN single point, 6 runs: from 43 s (28 atoms, 32 k-points) to 77 s (56 atoms, 4 k-points, cell with vacuum) on 4 vCPUs (Intel Xeon), summing to 5.1 min.", "r²SCAN single point with band energies, 5 runs (cell with vacuum): from 45 s to 2.8 min (both of those: 84 atoms, 8 k-points, bands at 14 k-points) on 16 vCPUs, summing to 7.1 min.", "r²SCAN single point with band energies, 2 runs (28 atoms, bands at 1 k-point): 25 s (18 k-points) and 29 s (12 k-points) on 4 vCPUs (Intel Xeon).", "HSE06 single point with band energies (28 atoms, 12 k-points, bands at 4 k-points): 19 s on 16 vCPUs (AMD EPYC).", "HSE06 single point, 5 runs (cell with vacuum): from 21 s (28 atoms, 4 k-points) to 90 s (56 atoms, 4 k-points) on 16 vCPUs, summing to 4.0 min.", "Together these used 14 vCPU-hours.", "These runs were for 5 cuts of its faces together."]}}